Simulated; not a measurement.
{"series": "Guests put into the same voids of amorphous Hf₄₁Si₁₁N₄₈, in which only the guest changes", "guest": "Bi", "host": "amorphous Hf₄₁Si₁₁N₄₈", "what": "One extra Bi atom, put in turn into each cell's roomiest void and the roomiest that lies 4.5 Å or more from that, and the lowest way that was found out of the place in which it comes to rest. That can be the site of a host atom, which it has pushed away. These are single hops, often uphill or with neighbours moving too, and not a path across the film.", "method": "Plane-wave PAW DFT in our DFT code, in neutral cells at the host's own lattice, with a Gaussian smearing of 0.1 eV and no vibrational terms. r²SCAN relaxed the atoms to about 0.025 eV/Å, and ran climbing-image elastic bands to 0.06, at the one k-point (¼, ¼, ¼) and without the program's default test that a top has only one unstable direction. Its energies are single points with a search for lower electronic states, on a shifted 2×2×2 mesh, with a smooth cutoff centred on 510 eV, and are extrapolated to no smearing. PBEsol and RPBE have the same structures, scaled to the host's volume in that functional, with no relaxation or search of their own, so a very low barrier can come out negative. They start from r²SCAN's state, or for a foreign guest from V to Ni afresh, with a moment on it.", "search": "The learned potential PET-MAD-S 1.6 let the guest fall, up to six times, to any lower state that it found within 2 Å or behind a barrier under 0.3 eV. It then pulled it in up to 16 directions until it rested in a well 2 Å or more away, and relaxed up to six of those paths. r²SCAN ran up to four of the lowest. From r²SCAN's start, another learned potential then made bands to up to 32 points around the guest, and r²SCAN ran up to three of the lowest. Where r²SCAN met a lower start, both searches proposed again from there, for up to six rounds in all. r²SCAN's lowest band from the last start that moves the guest 1.8 Å or more is given, with any that ends in a well preferred.", "definitions": "The solution energy is the cell's with the guest, less the host's and that of an atom of the guest's element. Where the host relaxed to a lower state once the guest was taken out, that state is the reference (host_settled_by_eV). The barrier is the path's top over its start, and the top over the element is the sum of those two. Any settling of the glass along the path counts in its top and end. An element's reference is its crystal, relaxed in each functional: rhombohedral Bi. A rate is (kT/h) exp(−barrier/kT), with that prefactor assumed, for a guest that is already at the start. It ignores the hop back, and so is no rate of diffusion. Neighbours lie within 0.45 Å of the sum of the two covalent radii. Charges and volumes are Bader's, and are null where the program warned of unstable basins at or beside the guest, and for Be, whose charges proved erratic. Moments are Hirshfeld's, and in a host that is otherwise no magnet a small one on the cell alone may be an artefact. atoms_near lists those within 3.6 Å of the guest, by their x, y and z from it in Å. band is at the one k-point, and gives each image's distance of the guest from its start in Å, and its energy in eV. Of the other bands, an unfinished one was usually stopped as too high, so its top is no saddle, and one to no well ends under 0.05 eV below its top. band's_warnings are the program's own codes. estimated_change_at_a_relaxed_volume_eV comes from the pressures and the bulk modulus, and isn't included in any value.", "lab_check": "This missed its check. It rests on three loose measurements of Cu's activation energy, with a mark of 25% on average. The last probably includes the energy of solution, and our mean top over the element is 58% under it. We found no value that we could use for amorphous Ta–N, Ta–Si–N, Ti–Si–N, W–N or a carbide. In 32 scored cases in metallic glasses the same barrier was on average 53% off, and too low in all. So these single hops' barriers and rates shouldn't be taken for those of long-range diffusion. No solution energy was checked.", "known_errors": "Sites differ, so in nitrides and carbides a case's mean solution energy has a standard error of about 0.24 eV (34% of its typical size), and its mean barrier one of 0.23 eV (18%). In other hosts those are 0.16 eV (26%) and 0.18 eV (16%). A missed path leaves a barrier too high, and a missed site leaves a solution energy too high and usually its barrier too low. A settling of the glass that no run exposed counts as binding, and leaves a solution energy too low. The later rounds of the search lowered the first round's top by over 0.1 eV in 161 of 791 voids. In 5% of hops the motion across the top is chiefly the host's, so the barrier of the guest's own step may differ. In 15 cases, a search twice as hard from another seed moved 90 solution energies by a mean of 0.24 eV (31% of their mean size): 22 down and 14 up by over 0.1 eV, and at worst by 2.0. It moved 88 barriers by a mean of 0.29 eV (22% of their mean size): 22 down and 24 up by over 0.1 eV, and at worst by 2.5. It moved those 15 cases' mean barriers by a mean of 0.16 eV (12% of their mean size). Going from the one k-point to the mesh moved 1309 barriers of voids and vacancies by a mean of 0.05 eV (5% of their mean size), and a 3×3×3 mesh then moved 16 voids' barriers by a mean of 0.02 eV (1% of their mean size). VASP's r²SCAN, on the same structures, differed from 23 barriers by a mean of 0.005 eV (0.5% of their mean size). The test of a top's order left 13 voids' barriers unchanged, 12 of them in metallic glasses. Three more, in trial cells of nitrides, gave no comparison, as the repeat found a lower start. No larger cell was tried.", "the_host": {"cells": "3 periodic cells with no surface, chosen from four or five for a low energy and no strong Bragg peak, though so small a cell can be partly ordered or demixed. Learned potentials quenched them from the melt (NEP89, under 1 GPa, at about 600 K/ps; PET-MAD-S 1.6 at about 300 K/ps), with springs to keep hot anions from pairing. The learned PET-MAD-S 1.6 annealed each briefly and kept whichever of 430 or more local disturbances, swaps of unlike atoms among them, lowered it, and r²SCAN relaxed it to about zero stress. Such a glass can still settle further, and a deposited film can be more porous, less pure or crystalline.", "atoms_in_a_cell": {"Hf": 46, "N": 54, "Si": 12}, "in_r²SCAN_without_spin": {"density_g_cm3": 9.89, "one_cell's_rough_bulk_modulus_GPa": 170, "states_at_the_Fermi_level_per_eV_and_atom": 0.15, "mean_Bader_charges_e": {"Hf": 2.19, "N": -1.85, "Si": -0.09}}}, "over_the_voids": {"solution_energy_eV": {"count": 6, "mean": {"r²SCAN": 1.98, "PBEsol": 1.6, "RPBE": 2.18}, "r²SCAN's_range": [0.91, 2.59], "r²SCAN's_standard_error": 0.25, "methods'_agreement_beyond_0.05_eV": {"on_each_member's_sign": {"agree": 6, "disagree": 0}, "on_each_pair's_order": {"agree": 11, "disagree": 2, "too_close_to_tell": 2}}}, "barrier_eV": {"count": 6, "mean": {"r²SCAN": 1.37, "PBEsol": 1.16, "RPBE": 1.15}, "r²SCAN's_range": [0.8, 2.01], "r²SCAN's_standard_error": 0.21, "methods'_agreement_beyond_0.05_eV": {"on_each_member's_sign": {"agree": 6, "disagree": 0}, "on_each_pair's_order": {"agree": 12, "disagree": 1, "too_close_to_tell": 2}}}, "top_over_the_element_eV": {"count": 6, "mean": {"r²SCAN": 3.35, "PBEsol": 2.76, "RPBE": 3.32}, "r²SCAN's_range": [2.8, 4.22], "r²SCAN's_standard_error": 0.23, "methods'_agreement_beyond_0.05_eV": {"on_each_member's_sign": {"agree": 6, "disagree": 0}, "on_each_pair's_order": {"agree": 9, "disagree": 4, "too_close_to_tell": 2}}}}, "voids": [{"cell": 1, "solution_energy_eV": {"r²SCAN": 2.55, "PBEsol": 2.25, "RPBE": 2.67}, "barrier_eV": {"r²SCAN": 1.67, "PBEsol": 1.63, "RPBE": 1.61}, "top_over_the_element_eV": {"r²SCAN": 4.22, "PBEsol": 3.88, "RPBE": 4.28}, "end_over_start_eV": {"r²SCAN": 1.39, "PBEsol": 1.22, "RPBE": 1.31}, "log10_of_the_hop's_rate_per_s": {"100 °C": {"r²SCAN": -9.7, "PBEsol": -9.1, "RPBE": -8.8, "spread": 0.9}, "400 °C": {"r²SCAN": 0.6, "PBEsol": 1.0, "RPBE": 1.1, "spread": 0.5}}, "in_r²SCAN": {"start's_distance_from_the_void_Å": 1.0, "at_the_start": {"neighbours": {"Hf": {"count": 6, "shortest_Å": 2.95, "mean_Å": 3.21}, "Si": {"count": 1, "shortest_Å": 2.74, "mean_Å": 2.74}}, "charge_e": -0.72, "volume_Å³": 32.0, "moment_μB": 0.0, "atoms_near": "Si 0.44 -2.67 0.43; Hf 0.31 0.56 2.88; Hf 2.12 0.68 -2.03; Hf 2.82 -0.70 0.82; N -0.69 2.18 2.13; Hf -1.95 -2.33 -1.12; Si -0.06 -1.35 -2.96; N -2.71 -0.40 -1.87; N 0.50 1.72 -2.83; N 2.23 -2.52 -0.12; N -1.29 -0.69 3.09; Hf -1.51 0.85 -2.99; N -1.91 2.42 -1.57; Hf -1.96 2.94 0.43"}, "host_atoms_displaced_over_1_Å_at_the_start": {"Hf": 1, "N": 1}, "rise_in_the_cell's_pressure_on_insertion_GPa": 1.45, "estimated_change_at_a_relaxed_volume_eV": {"solution_energy": -0.06, "barrier": -0.02}, "at_the_top": {"neighbours": {"Hf": {"count": 8, "shortest_Å": 2.73, "mean_Å": 3.18}, "N": {"count": 1, "shortest_Å": 2.55, "mean_Å": 2.55}}, "charge_e": -0.73, "volume_Å³": 30.3, "moment_μB": 0.0, "atoms_near": "N -0.87 2.39 -0.27; Hf 1.04 -0.80 -2.39; Hf -0.79 -1.05 2.43; Hf 1.94 -2.13 0.63; N -1.90 0.73 2.15; Hf -0.60 2.33 1.94; N 2.75 -1.14 -1.02; N -0.62 0.28 -3.16; Hf -1.28 2.19 -2.27; Hf -3.06 1.48 0.34; N 1.25 -1.64 2.77; Si -0.63 -3.41 0.27; Hf 3.42 0.79 -0.29; N -3.02 0.95 -1.67"}, "moving_most_across_the_top": "the guest", "at_the_end": {"neighbours": {"Hf": {"count": 7, "shortest_Å": 2.81, "mean_Å": 3.05}, "N": {"count": 1, "shortest_Å": 2.35, "mean_Å": 2.35}}, "charge_e": -0.42, "volume_Å³": 27.3, "moment_μB": 0.0}, "jump_Å": 2.53, "neighbours_left_behind": 4, "other_atoms_that_moved_over_1_Å": [], "band": [[0.0, 0.0], [0.3, 0.12], [0.7, 0.62], [1.2, 1.25], [1.8, 1.69], [2.3, 1.49], [2.5, 1.37]], "other_bands'_tops_eV": ["1.69", "6.98 (unfinished)"], "moved_with_spin": false, "rise_in_the_cell's_pressure_from_start_to_top_GPa": 0.26}}, {"cell": 1, "took_the_site_of_a_host_atom": "Si", "solution_energy_eV": {"r²SCAN": 2.04, "PBEsol": 1.75, "RPBE": 2.02}, "barrier_eV": {"PBEsol": 1.61, "RPBE": 1.56}, "top_over_the_element_eV": {"PBEsol": 3.36, "RPBE": 3.58}, "end_over_start_eV": {"PBEsol": 1.17, "RPBE": 1.21}, "log10_of_the_hop's_rate_per_s": {"100 °C": {"r²SCAN": -10.7, "PBEsol": -8.9, "RPBE": -8.1, "spread": 2.6}, "400 °C": {"r²SCAN": 0.1, "PBEsol": 1.1, "RPBE": 1.5, "spread": 1.4}}, "in_r²SCAN": {"start's_distance_from_the_void_Å": 1.9, "at_the_start": {"neighbours": {"Hf": {"count": 4, "shortest_Å": 2.88, "mean_Å": 3.04}, "Si": {"count": 2, "shortest_Å": 2.63, "mean_Å": 2.64}}, "charge_e": -0.41, "volume_Å³": 27.9, "moment_μB": 0.0, "atoms_near": "Si 2.32 0.97 -0.78; Si 0.46 -0.80 -2.47; Hf -2.12 1.83 -0.66; Hf 0.77 -2.63 1.19; N -1.31 -2.69 0.52; Hf 2.23 0.42 2.13; N -3.14 0.05 -0.30; Hf -0.42 1.89 2.54; Si 2.99 -1.26 -0.01; N -2.22 1.87 1.56; N 0.27 0.09 3.31"}, "host_atoms_displaced_over_1_Å_at_the_start": {"N": 1, "Si": 2}, "rise_in_the_cell's_pressure_on_insertion_GPa": 2.39, "estimated_change_at_a_relaxed_volume_eV": {"solution_energy": -0.17, "barrier": -0.1}, "at_the_top": {"neighbours": {"Hf": {"count": 2, "shortest_Å": 2.68, "mean_Å": 3.12}, "Si": {"count": 3, "shortest_Å": 2.51, "mean_Å": 2.61}}, "charge_e": -0.57, "volume_Å³": 31.0, "moment_μB": 0.0, "atoms_near": "Si 1.42 -1.97 -0.63; Si 2.57 0.23 0.57; Hf -2.30 1.18 0.70; Si -0.55 1.98 -1.73; N -3.32 -0.63 1.03; Si 2.74 0.98 -2.05; Hf 0.52 -0.08 -3.53"}, "moving_most_across_the_top": "the guest", "at_the_end": {"neighbours": {"Hf": {"count": 3, "shortest_Å": 2.79, "mean_Å": 2.91}, "Si": {"count": 2, "shortest_Å": 2.52, "mean_Å": 2.62}}, "charge_e": -0.73, "volume_Å³": 30.0, "moment_μB": 0.0}, "jump_Å": 2.28, "neighbours_left_behind": 4, "other_atoms_that_moved_over_1_Å": ["Si 1.3"], "band": [[0.0, 0.0], [0.0, 0.12], [0.1, 0.48], [0.4, 0.76], [1.0, 1.33], [1.5, 1.67], [1.8, 1.52], [2.1, 1.28], [2.3, 1.2]], "other_bands'_tops_eV": ["1.67", "1.77", "1.75 (unfinished)", "1.95 (unfinished)", "2.40 (unfinished)"], "moved_with_spin": false, "rise_in_the_cell's_pressure_from_start_to_top_GPa": 0.66}}, {"cell": 2, "solution_energy_eV": {"r²SCAN": 0.91, "PBEsol": 0.6, "RPBE": 1.24}, "barrier_eV": {"r²SCAN": 2.01, "PBEsol": 1.78, "RPBE": 1.74}, "top_over_the_element_eV": {"r²SCAN": 2.91, "PBEsol": 2.38, "RPBE": 2.98}, "end_over_start_eV": {"r²SCAN": 1.72, "PBEsol": 1.46, "RPBE": 1.46}, "log10_of_the_hop's_rate_per_s": {"100 °C": {"r²SCAN": -14.2, "PBEsol": -11.2, "RPBE": -10.6, "spread": 3.6}, "400 °C": {"r²SCAN": -1.9, "PBEsol": -0.2, "RPBE": 0.1, "spread": 2.0}}, "in_r²SCAN": {"start's_distance_from_the_void_Å": 0.5, "at_the_start": {"neighbours": {"Hf": {"count": 8, "shortest_Å": 2.8, "mean_Å": 3.19}}, "charge_e": -1.21, "volume_Å³": 34.1, "moment_μB": 0.0, "atoms_near": "Hf 0.46 2.70 0.60; Hf 2.87 0.43 -0.45; Hf -3.02 0.32 0.18; N -0.69 -2.68 1.28; N -2.07 1.42 -1.78; Hf 1.39 -2.61 0.96; Hf 0.79 -1.47 -2.65; N -2.91 -1.28 -1.07; N 2.31 2.45 0.01; N -2.61 -0.17 2.17; Hf -1.40 -3.02 -0.84; Hf -0.25 2.10 -2.73; N 0.72 -3.20 -1.16; N -0.31 0.16 -3.48; Hf -0.56 -1.43 3.22; N 3.20 -1.60 0.21"}, "host_atoms_displaced_over_1_Å_at_the_start": {"Hf": 2, "N": 5}, "rise_in_the_cell's_pressure_on_insertion_GPa": 0.5, "estimated_change_at_a_relaxed_volume_eV": {"solution_energy": -0.01, "barrier": -0.05}, "at_the_top": {"neighbours": {"Hf": {"count": 6, "shortest_Å": 2.93, "mean_Å": 3.2}, "N": {"count": 1, "shortest_Å": 2.3, "mean_Å": 2.3}}, "charge_e": -0.32, "volume_Å³": 32.4, "moment_μB": 0.0, "atoms_near": "N -0.07 2.02 -1.09; N 1.63 -2.16 0.21; Hf -0.24 -2.72 1.07; Hf 1.61 1.16 -2.23; Hf -1.12 2.82 0.57; N 1.24 -0.82 -2.70; N 0.15 2.17 2.21; Hf -0.78 -1.58 -2.67; Hf 0.64 0.28 3.26; N -0.06 -1.82 2.93; N -0.88 -3.20 -1.11"}, "moving_most_across_the_top": "the guest", "at_the_end": {"neighbours": {"Hf": {"count": 8, "shortest_Å": 2.95, "mean_Å": 3.33}, "N": {"count": 2, "shortest_Å": 2.33, "mean_Å": 2.48}}, "charge_e": -0.13, "volume_Å³": 30.5, "moment_μB": 0.0}, "jump_Å": 2.57, "neighbours_left_behind": 5, "other_atoms_that_moved_over_1_Å": ["Hf 2.1", "N 1.5", "N 1.2"], "band": [[0.0, 0.0], [0.2, 0.07], [0.3, 0.25], [0.4, 0.72], [0.4, 0.49], [0.4, 0.27], [0.3, 0.51], [0.2, 0.51], [0.6, 1.09], [1.5, 2.06], [2.6, 1.75]], "other_bands'_tops_eV": ["2.75 (unfinished)", "2.85 (unfinished)", "3.90 (unfinished)", "6.92 (unfinished)"], "moved_with_spin": false, "rise_in_the_cell's_pressure_from_start_to_top_GPa": 0.85}}, {"cell": 2, "solution_energy_eV": {"r²SCAN": 1.97, "PBEsol": 1.85, "RPBE": 2.27}, "barrier_eV": {"r²SCAN": 0.83, "PBEsol": 0.56, "RPBE": 0.67}, "top_over_the_element_eV": {"r²SCAN": 2.8, "PBEsol": 2.42, "RPBE": 2.94}, "end_over_start_eV": {"r²SCAN": 0.7, "PBEsol": 0.5, "RPBE": 0.59}, "log10_of_the_hop's_rate_per_s": {"100 °C": {"r²SCAN": 1.6, "PBEsol": 5.3, "RPBE": 3.9, "spread": 3.7}, "400 °C": {"r²SCAN": 6.9, "PBEsol": 8.9, "RPBE": 8.2, "spread": 2.0}}, "in_r²SCAN": {"start's_distance_from_the_void_Å": 1.8, "at_the_start": {"neighbours": {"Hf": {"count": 6, "shortest_Å": 2.72, "mean_Å": 2.98}}, "charge_e": -1.33, "volume_Å³": 35.6, "moment_μB": 0.0, "atoms_near": "Hf 2.33 -0.12 -1.40; Hf -0.34 2.58 1.33; N -0.83 -2.81 0.45; Hf 1.32 -0.16 2.71; Hf -2.82 0.89 -0.74; Hf -1.90 -1.53 1.90; Hf -1.22 -2.39 -1.54; N -1.81 2.73 -0.33; N -0.05 1.39 2.98; N -3.25 -0.45 0.72; N 0.12 -1.51 -3.11; N 3.04 1.59 -0.68; N 1.84 -2.18 2.16"}, "host_atoms_displaced_over_1_Å_at_the_start": {"Hf": 2, "N": 3, "Si": 1}, "rise_in_the_cell's_pressure_on_insertion_GPa": 2.7, "estimated_change_at_a_relaxed_volume_eV": {"solution_energy": -0.22, "barrier": 0.08}, "at_the_top": {"neighbours": {"Hf": {"count": 7, "shortest_Å": 2.82, "mean_Å": 3.1}}, "charge_e": -1.14, "volume_Å³": 33.1, "moment_μB": 0.0, "cell's_moment_μB": 0.6, "atoms_near": "Hf 2.75 0.31 -0.53; N 2.09 1.46 1.21; Hf -1.17 -2.43 -0.98; Hf -2.81 0.87 -0.09; Hf -0.10 2.43 1.70; N 0.09 -1.49 -2.65; N -0.68 -2.77 1.08; Hf -1.61 -1.44 2.43; N -1.83 2.68 0.22; Hf 1.68 0.05 2.84; N -0.15 0.97 3.19; N -2.89 -0.16 -1.88; N -3.16 -0.44 1.43; Hf -0.66 3.16 -1.47; N -0.67 1.72 -3.05"}, "moving_most_across_the_top": "N, 3.3 Å from the guest", "at_the_end": {"neighbours": {"Hf": {"count": 5, "shortest_Å": 2.73, "mean_Å": 3.13}, "N": {"count": 1, "shortest_Å": 2.28, "mean_Å": 2.28}}, "charge_e": -0.39, "volume_Å³": 33.9, "moment_μB": 0.0}, "jump_Å": 2.04, "neighbours_left_behind": 4, "other_atoms_that_moved_over_1_Å": ["N 1.6", "N 1.5", "Si 1.3", "N 1.2", "Hf 1.2"], "band": [[0.0, 0.0], [0.1, 0.3], [0.2, 0.58], [0.5, 0.61], [0.7, 0.82], [1.2, 0.65], [1.1, 0.57], [1.3, 0.76], [1.5, 0.76], [1.8, 0.6], [2.0, 0.67]], "band's_warnings": ["neb_end_point"], "other_bands'_tops_eV": ["1.93 (unfinished)", "2.20 (unfinished)"], "moved_with_spin": false, "rise_in_the_cell's_pressure_from_start_to_top_GPa": -0.6}}, {"cell": 3, "solution_energy_eV": {"r²SCAN": 1.85, "PBEsol": 1.27, "RPBE": 2.13}, "barrier_eV": {"r²SCAN": 1.15, "PBEsol": 0.98, "RPBE": 0.71}, "top_over_the_element_eV": {"r²SCAN": 3.0, "PBEsol": 2.25, "RPBE": 2.84}, "end_over_start_eV": {"r²SCAN": 1.0, "PBEsol": 0.95, "RPBE": 0.65}, "log10_of_the_hop's_rate_per_s": {"100 °C": {"r²SCAN": -2.6, "PBEsol": -0.4, "RPBE": 3.3, "spread": 5.9}, "400 °C": {"r²SCAN": 4.6, "PBEsol": 5.8, "RPBE": 7.8, "spread": 3.2}}, "host_settled_by_eV": {"r²SCAN": 0.25}, "in_r²SCAN": {"start's_distance_from_the_void_Å": 0.5, "at_the_start": {"neighbours": {"Hf": {"count": 8, "shortest_Å": 2.77, "mean_Å": 3.15}}, "charge_e": -1.08, "volume_Å³": 30.4, "moment_μB": 0.0, "cell's_moment_μB": 0.3}, "host_atoms_displaced_over_1_Å_at_the_start": {"N": 2}, "rise_in_the_cell's_pressure_on_insertion_GPa": 0.09, "estimated_change_at_a_relaxed_volume_eV": {"solution_energy": 0.0, "barrier": -0.14}, "at_the_top": {"neighbours": {"Hf": {"count": 6, "shortest_Å": 2.78, "mean_Å": 3.12}, "Si": {"count": 1, "shortest_Å": 2.74, "mean_Å": 2.74}}, "charge_e": -1.01, "volume_Å³": 31.6, "moment_μB": 0.0, "atoms_near": "Si 2.65 -0.54 -0.40; Hf -0.30 2.42 1.33; Hf 0.70 -2.76 0.59; Hf -1.79 -1.48 -1.92; N -1.94 0.95 -2.28; Si -1.41 2.42 -1.45; N -1.27 -2.88 -0.35; N 2.14 -2.24 -0.77; Hf 1.38 -1.34 -2.64; Hf 1.91 -0.10 2.77; Hf 1.44 2.64 -1.60; N 0.95 -2.10 2.51; N 1.46 1.99 2.51; N 1.20 1.12 -3.13; N -3.06 -0.36 1.72"}, "moving_most_across_the_top": "Si, 2.7 Å from the guest", "at_the_end": {"neighbours": {"Hf": {"count": 6, "shortest_Å": 2.79, "mean_Å": 3.09}}, "charge_e": -1.14, "volume_Å³": 33.5, "moment_μB": 0.0}, "jump_Å": 1.99, "neighbours_left_behind": 4, "other_atoms_that_moved_over_1_Å": ["N 2.1", "Si 1.9", "N 1.2"], "band": [[0.0, 0.0], [0.2, -0.05], [0.3, 0.18], [0.5, 0.51], [0.7, 0.61], [0.9, 0.85], [1.0, 0.96], [1.6, 0.7], [1.6, 0.84], [1.8, 1.12], [2.0, 0.97]], "band's_warnings": ["neb_end_point"], "other_bands'_tops_eV": ["1.77 (unfinished)"], "moved_with_spin": false, "rise_in_the_cell's_pressure_from_start_to_top_GPa": 1.84}}, {"cell": 3, "solution_energy_eV": {"r²SCAN": 2.59, "PBEsol": 1.88, "RPBE": 2.71}, "barrier_eV": {"r²SCAN": 0.8, "PBEsol": 0.38, "RPBE": 0.61}, "top_over_the_element_eV": {"r²SCAN": 3.39, "PBEsol": 2.26, "RPBE": 3.32}, "end_over_start_eV": {"r²SCAN": 0.67, "PBEsol": 0.31, "RPBE": 0.45}, "log10_of_the_hop's_rate_per_s": {"100 °C": {"r²SCAN": 2.1, "PBEsol": 7.7, "RPBE": 4.6, "spread": 5.6}, "400 °C": {"r²SCAN": 7.2, "PBEsol": 10.3, "RPBE": 8.6, "spread": 3.1}}, "in_r²SCAN": {"start's_distance_from_the_void_Å": 2.4, "at_the_start": {"neighbours": {"Hf": {"count": 6, "shortest_Å": 2.9, "mean_Å": 3.16}, "Si": {"count": 1, "shortest_Å": 2.65, "mean_Å": 2.65}}, "charge_e": -0.61, "volume_Å³": 29.3, "moment_μB": 0.0, "atoms_near": "Si 0.17 -0.59 -2.58; N 0.71 1.17 2.45; N -0.74 2.32 -1.50; Hf 2.46 0.54 -1.44; Hf -0.48 -1.57 2.40; Hf -2.07 0.79 -1.94; N 2.90 0.30 0.71; Si 2.16 0.25 2.27; Hf 1.08 -2.88 -0.69; N -0.52 -3.23 0.57; N -2.52 -1.34 1.85; N -3.13 -0.85 -1.04; Hf -2.36 -2.57 -0.02; Si 0.74 2.91 1.88; Hf -1.48 3.25 0.15"}, "host_atoms_displaced_over_1_Å_at_the_start": {"Hf": 1}, "rise_in_the_cell's_pressure_on_insertion_GPa": 0.9, "estimated_change_at_a_relaxed_volume_eV": {"solution_energy": -0.02, "barrier": 0.0}, "at_the_top": {"neighbours": {"Hf": {"count": 6, "shortest_Å": 2.84, "mean_Å": 3.32}, "N": {"count": 1, "shortest_Å": 2.15, "mean_Å": 2.15}, "Si": {"count": 1, "shortest_Å": 2.75, "mean_Å": 2.75}}, "charge_e": 0.21, "volume_Å³": 27.3, "moment_μB": 0.0, "cell's_moment_μB": 0.4, "atoms_near": "N -1.71 0.89 -0.95; N 2.09 -1.31 1.11; Si -0.19 1.27 2.44; Hf 1.81 -1.86 -1.15; N -0.15 -0.52 2.92; Si -0.79 -2.15 -2.11; N 2.83 1.39 -0.33; Hf -2.89 -0.74 -1.40; Si 1.37 -1.35 2.68; Hf -2.60 1.96 0.53; Hf 1.21 3.07 0.17; Hf -1.40 2.16 -2.45"}, "moving_most_across_the_top": "the guest", "at_the_end": {"neighbours": {"Hf": {"count": 8, "shortest_Å": 2.86, "mean_Å": 3.31}, "N": {"count": 1, "shortest_Å": 2.16, "mean_Å": 2.16}, "Si": {"count": 1, "shortest_Å": 2.77, "mean_Å": 2.77}}, "charge_e": 0.09, "volume_Å³": 25.4, "moment_μB": 0.0}, "jump_Å": 2.33, "neighbours_left_behind": 4, "other_atoms_that_moved_over_1_Å": [], "band": [[0.0, 0.0], [0.1, 0.03], [0.1, 0.04], [0.2, -0.05], [0.2, 0.04], [0.5, 0.31], [1.1, 0.59], [1.8, 0.8], [2.3, 0.69]], "band's_warnings": ["neb_end_point"], "other_bands'_tops_eV": ["0.84", "1.61", "1.49 (unfinished)"], "moved_with_spin": false, "rise_in_the_cell's_pressure_from_start_to_top_GPa": -0.05}}], "run_times": ["a search for paths on the learned potential PET-MAD-S 1.6 (113 atoms): 3,350 s on 16 vCPUs (Intel Xeon).", "r²SCAN relaxations and elastic bands in our DFT code, for a guest in a void, 13 runs (113 atoms): 25 to 96 s each on one H100.", "searches for saddles and their ends with a learned potential, and not DFT, 6 runs (113 atoms): 31 to 104 s each on one shared H100.", "searches for lower electronic states, and single points in r²SCAN, PBEsol and RPBE, in our DFT code, 10 runs (112 to 113 atoms): 41 to 178 s each on one H100.", "a search for paths on the learned potential PET-MAD-S 1.6 (113 atoms): 1,459 s on 4 vCPUs (Intel Xeon).", "r²SCAN relaxation of an element's crystal in our DFT code (2 atoms): 18 s on 8 vCPUs (AMD EPYC).", "PBEsol relaxation of an element's crystal in our DFT code (2 atoms): 12 s on 8 vCPUs (AMD EPYC).", "RPBE relaxation of an element's crystal in our DFT code (2 atoms): 13 s on 8 vCPUs (AMD EPYC)."]}